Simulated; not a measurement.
{"formula": "RbSm(CO3)2", "space_group": "C2/c", "property": "lattice thermal conductivity", "of": {"temperature_K": 600}, "method": {"name": "the phonons' Boltzmann equation with three-phonon, four-phonon and isotope scattering, and wave-like tunnelling between branches, on forces from r²SCAN", "program": "Our DFT code, phono3py 4.13 and FourPhonon 1.3, with our own scripts for the force constants", "known_error": "In our tests near 300 K, some in PBEsol, crystals that were too anharmonic for this method or had imaginary modes came out at 0.3 to 4 times the measured value."}, "notes": ["The crystal is taken as perfectly ordered, and any mixing of its elements on one kind of site, as in a solid solution, would usually lower the conductivity, and greatly if their masses differ widely.", "An element's sites are numbered in the order in which the structure lists them.", "Wavevectors q are in the reciprocal axes of the conventional cell.", "Our tests of these vibrations against measurement had no crystal with a partly filled 4f shell in the core.", "The remaining notes are on the crystal's structure and ground state.", "Sm is calculated as trivalent, with its 4f electrons held in the core, so their moment and levels are left out. Its PAW file is pslibrary's, regenerated with an added f projector that was set by agreement with VASP.", "Sm's empty 4f level may really lie below the conduction band, and narrow the gap.", "The gap in r²SCAN is usually too narrow, unless a real 4f level lies inside it."], "caution": "Some of these results are doubtful; see the notes after them.", "values": {"conductivity_W_per_m_K": null}, "structure": {"cell": {"a": 8.803, "b": 9.589, "c": 7.154, "beta": 111.08}, "sites": [["Rb", "4e", 0, 0.1159, 0.25], ["Sm", "4e", 0, 0.5982, 0.25], ["C", "8f", 0.2279, 0.3786, 0.2531], ["O", "8f", 0.0865, 0.3829, 0.107], ["O", "8f", 0.1738, 0.2212, 0.73], ["O", "8f", 0.2407, 0.0212, 0.6198]], "relaxed_in": "r²SCAN", "starting_structure": "a calculated one from the Materials Project"}, "ground_state": {"method": "r²SCAN", "program": "our DFT code", "energy_above_hull_meV_per_atom": 0, "magnetic_order_without_4f_moments": "none"}, "notes_on_the_results": {"notes": ["The conductivity isn't settled, since the calculation gives its phonons a mean width of 30.9% of their frequencies, counting none as over 100%, which is too wide for the method, whose limit is 8%. That width may be the method's error, since the crystal has stiff bonds, with phonons up to 1622 cm⁻¹, and where such bonds swing, as in a molecular ion, this method can overstate four-phonon scattering. Without four-phonon scattering, whose calculated rates are unsure once they are so high, the mean width would be 6.1%. The fitted force constants give no imaginary phonon.", "The solution itself came to 0.67 W/(m K), as a mean over directions. That and the figures below may be far off, and count as no values. In our tests, crystals that were too anharmonic mostly came out at 0.4 to 0.9 times their measured conductivities, but CuI at 4 times. The force constants were fitted to the forces in 70 randomly displaced supercells, with Born charges found by perturbation theory in our DFT code with r²SCAN.", "By direction, the solution came to 0.64 W/(m K) along a, 0.73 along b and 0.56 along c, and its principal values are 0.53, 0.73 and 0.75. The lowest lies 24° from c.", "The heat capacity is 2.45 MJ/(m³ K). In displacements as large as classical thermal motion's, the cubic forces are 19% of the harmonic ones. The strongest bonds set that figure, which says little of a loosely held atom. Over all the modes, most of which carry little heat, the phonons' widths are on average 30.9% of their frequencies, and would be 6.1% without four-phonon scattering. Four-phonon collisions make 68% of the scattering of those that carry the heat.", "Half of the heat is carried by phonons below 40 cm⁻¹, and nine tenths below 329, in a spectrum that reaches 1622 and whose widest gap runs from 353 to 659. Half is carried by free paths of over 1.4 nm, in modes that hold 0.53% of the heat capacity. Half is carried by phonons that are faster than 2.3 km/s, and half by those that live longer than 0.63 ps. These medians follow whichever modes still carry the heat, so more scattering can raise them.", "By frequency, in steps of 100 cm⁻¹ from zero, the shares of the heat are 73, 9, 6, 4, 0, 0, 1 and 3%, with 5% above 800. By branch, counted from the lowest at each wavevector, the first 6 carry 18, 33, 12, 3, 2 and 2%, and the other 54 together 31%.", "These are the 8 modes with the largest shares of the heat on this mesh of 350 wavevectors, each with its number of equivalent wavevectors, its frequency, speed and lifetime, and their joint share: branch 2 at q = (0, 0, 1/7), ×2, 16 cm⁻¹, 2.3 km/s, 18 ps, 8.6%; branch 2 at q = (0, 1/5, 1/7), ×4, 33 cm⁻¹, 3.6 km/s, 1.7 ps, 3.7%; branch 2 at q = (1/5, 1/5, −1/7), ×4, 26 cm⁻¹, 2.5 km/s, 2.8 ps, 3.1%; branch 3 at q = (0, 1/5, 0), ×2, 36 cm⁻¹, 4.9 km/s, 1.3 ps, 3.0%; branch 3 at q = (0, 0, 1/7), ×2, 30 cm⁻¹, 3.9 km/s, 1.9 ps, 2.7%; branch 1 at q = (0, 0, 1/7), ×2, 14 cm⁻¹, 1.9 km/s, 7.0 ps, 2.5%; branch 2 at q = (0, 1/5, 0), ×2, 28 cm⁻¹, 3.8 km/s, 1.7 ps, 2.4%; branch 1 at q = (1/5, 0, −1/7), ×2, 22 cm⁻¹, 2.5 km/s, 3.4 ps, 2.2%. The modes nearest Γ also stand for the longer waves that the mesh misses, so their shares, and those of the lowest frequencies, depend on the mesh. The four-phonon rates are sampled at random, so the lifetime and share of a mode that is scattered mostly that way can be far off.", "It would be 74% higher without four-phonon scattering, the same with one isotope of each element, and the same by relaxation times, which treat every collision as resisting the flow. Tunnelling between modes gives 77% of it, or 0.51 W/(m K), which is left out of the shares of the heat above. Our own correction for the longest sound waves, which phono3py's mesh samples poorly, gives 4% of the conductivity. In grains of 100 nm, whose walls scatter every phonon, it is 0.66 W/(m K), or 99% as much. That includes 0.51 W/(m K) of tunnelling, which was calculated again with the walls' scattering added to the modes' widths. Of the heat in those grains, tunnelling aside, half is carried below 42 cm⁻¹ and nine tenths below 333, and the lowest three branches carry 61%. With tunnelling, the conductivity within such a grain is 0.63 W/(m K) along a, 0.72 along b and 0.54 along c. Tunnelling isn't calculated again for the mean values without four-phonon scattering and with one isotope of each element, but is held at 0.51 W/(m K).", "By the fitted force constants, the lowest optical mode at Γ is 60 cm⁻¹, moving the atoms mostly along a, with 48% of its kinetic energy on Rb, 32% on Sm and 17% on O (12% on O3); and the lowest mode of the waves that double the cell, at q = (1/2, 1/2, 0), is 32 cm⁻¹, with 58% of its kinetic energy on Sm, 26% on O and 11% on Rb. Under 40 cm⁻¹ the fit can be off by tens of cm⁻¹, and can hide a weak instability. A mode can be low because its atoms are heavy, so these shares needn't show which atom is held most loosely.", "At 600 K its phonons are strongly damped. Heat then also shifts their frequencies, which is left out, and can change the value by a third or more. The widths and the four-phonon share may be too high, and the conductivity too low, since the crystal has stiff bonds, with phonons up to 1622 cm⁻¹, and where such bonds swing, as in a molecular ion, this method can overstate four-phonon scattering. The 4f levels of Sm, which scatter phonons and hold heat in a real crystal, are left out.", "A separate calculation of its harmonic spectrum, by frozen waves, found no imaginary mode at its own wavevectors."]}, "run_times": {"this_property": ["Drawing of randomly displaced supercells: 2 s on 4 vCPUs (Intel Xeon).", "Our DFT code, r²SCAN single point, 62 runs: from 7 s (100 atoms, 2 k-points) to 21 s (100 atoms, 2×2×2 k-mesh) on 16 vCPUs (AMD EPYC), summing to 12 min.", "Our DFT code, r²SCAN single point, 12 runs (60 atoms, 4 k-points): 12 to 16 s each on 4 vCPUs (AMD EPYC), summing to 2.7 min.", "Our DFT code, r²SCAN DFPT permittivity and Born charges with their ground state (20 atoms, 45 k-points): 89 s on 16 vCPUs (AMD EPYC).", "phono3py and FourPhonon, phonon Boltzmann transport with three-phonon scattering and randomly sampled four-phonon processes, after a fit of force constants to given forces (20 atoms, 350 three-phonon q-points): 6.3 min on 16 vCPUs (AMD EPYC).", "Together these used 5.4 vCPU-hours."]}}